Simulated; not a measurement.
{"formula": "Y6Ge2SbTe3", "space_group": "C2/m", "property": "plasma frequency and Fermi velocity", "method": {"name": "r²SCAN+rVV10", "program": "The DFT code and BoltzTraP2 26.3.1", "known_error": "In our tests on 28 metals, its plasma frequencies missed the measured ones by 13% in the median and were mostly too high, most of all in the magnets Fe and FeSn, at 1.7 and 2.6 times the measured."}, "notes": ["BoltzTraP2 interpolated the bands from 1171 irreducible k-points. The sums over the Fermi surface are at 300 K, without spin–orbit coupling. The plasma frequency is Drude's, unscreened. All electrons are taken to have one mean free path λ, which isn't calculated. Correlations that make electrons heavier are left out."], "structure": {"cell": {"a": 18.8, "b": 4.27, "c": 8.648, "beta": 103.9}, "sites": [["Y", "4i", 0.1673, 0, 0.1089], ["Y", "4i", 0.1743, 0, 0.5671], ["Y", "4i", 0.4889, 0, 0.7497], ["Ge", "4i", 0.3324, 0, 0.6651], ["Sb", "2a", 0, 0, 0], ["Te", "2c", 0, 0, 0.5], ["Te", "4i", 0.3366, 0, 0.1664]], "relaxed_in": "r²SCAN+rVV10", "starting_structure": "a calculated one from the Alexandria database"}, "values": {"plasma_frequency_eV": 2.94, "rms_fermi_velocity_1e5_m_per_s": 6.83, "resistivity_times_mean_free_path_1e-16_ohm_m2": 39.5, "lowest_plasma_frequency_eV": 2.66, "highest_plasma_frequency_eV": 3.16, "resistivity_times_mean_free_path_along_best_axis_1e-16_ohm_m2": 34.5, "resistivity_times_mean_free_path_along_worst_axis_1e-16_ohm_m2": 48.2}, "ground_state": {"method": "r²SCAN+rVV10", "program": "dft", "energy_above_hull_meV_per_atom": 0, "magnetic_order": "none"}, "notes_on_the_results": {"notes": ["The plasma frequency is 3.16 eV along b, 2.98 at 21° from the normal to the ab plane and 2.66 along [10−1], with a root mean square of 2.94. On their own k-mesh, these sums have 0.20 states per eV and atom at the Fermi level.", "The resistivity times λ is 34.5 × 10⁻¹⁶ Ω m² along b, 38.3 at 18° from the normal to the ab plane and 48.2 at 18° from a, with a harmonic mean of 39.5."]}, "run_times": {"this_property": ["r²SCAN+rVV10 single point with band energies, 7 runs (12 atoms, 135 k-points): from 15 s (bands at 69 k-points) to 55 s (bands at 1,171 k-points) on 16 vCPUs, summing to 3.4 min.", "BoltzTraP2, band interpolation and Boltzmann transport, 4 runs (12 atoms): from 4 s (3 bands, 168 irreducible k-points) to 10 s (4 bands, 1,171 irreducible k-points) on 4 vCPUs (AMD EPYC), summing to 25 s.", "Together these used 55 vCPU-minutes."]}}